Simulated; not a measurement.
{"formula": "HfPd4Zn2Sn", "space_group": "P4/mmm", "property": "electric field gradients and quadrupole couplings", "method": {"name": "r²SCAN", "program": "our DFT code", "known_error": "In our tests on 74 crystals, 83 quadrupole couplings of various elements lay typically 10% from the measured ones, and within 25% four times in five, though small ones can be far off."}, "notes": ["The gradients are for atoms at rest. Vzz is the tensor's principal value of largest size. A coupling is the size of eQVzz/h, for the isotope's tabulated quadrupole moment Q (Stone, IAEA, INDC(NDS)-0833, 2021). A site's number counts its element's sites in the structure's order.", "Spin–orbit coupling is left out, which can move the gradients at and beside Hf and Sn. In our tests it moved some heavy elements' by next to nothing, and Bi's in Bi₂Se₃ by over half.", "The gradient at Pd is what is left of large parts that cancel. In our repeats of gradients over 0.3 × 10²¹ V/m² that passed our other checks, our DFT code's and VASP's sizes differed by over a quarter at 3 of 36 sites of Pd and 12 of 55 of Pt."], "caution": "Some of these results are doubtful; see the notes after them.", "structure": {"cell": {"a": 4.547, "c": 6.193}, "sites": [["Hf", "1a", 0, 0, 0], ["Pd", "4i", 0, 0.5, 0.2525], ["Zn", "1b", 0, 0, 0.5], ["Zn", "1c", 0.5, 0.5, 0], ["Sn", "1d", 0.5, 0.5, 0.5]], "relaxed_in": "r²SCAN", "starting_structure": "a calculated one from the Open Quantum Materials Database"}, "values": {"sites": {"Hf": {"Vzz_1e21_V_per_m2": 2.19, "asymmetry": 0.0, "isotope": "177Hf", "quadrupole_coupling_size_MHz": 179, "highest_NQR_line_MHz": 38.3}, "Pd": {"Vzz_1e21_V_per_m2": 5.24, "asymmetry": 0.0, "isotope": "105Pd", "quadrupole_coupling_size_MHz": 83.6, "highest_NQR_line_MHz": 25.1}, "Zn1": {"Vzz_1e21_V_per_m2": -2.35, "asymmetry": 0.0, "Vzz_axis": "along c", "isotope": "67Zn", "quadrupole_coupling_size_MHz": 6.94, "highest_NQR_line_MHz": 2.08}, "Zn2": {"Vzz_1e21_V_per_m2": 3.81, "asymmetry": 0.0, "Vzz_axis": "along c", "isotope": "67Zn", "quadrupole_coupling_size_MHz": 11.2, "highest_NQR_line_MHz": 3.37}, "Sn": {"Vzz_1e21_V_per_m2": 2.8, "asymmetry": 0.0}}}, "ground_state": {"method": "r²SCAN", "program": "our DFT code", "energy_above_hull_meV_per_atom": 122, "magnetic_order": "none"}, "notes_on_the_results": {"notes": ["At Hf, Pd and Sn, a coarser mesh of k-points may change the gradient by up to a quarter, or by 0.04 × 10²¹ V/m² where it is small."]}, "run_times": {"this_property": ["Our DFT code, r²SCAN single point with electric field gradients (8 atoms, 2,916 k-points): 27 s on 16 vCPUs (Intel Xeon).", "Our DFT code, r²SCAN single point with electric field gradients (8 atoms, 1,372 k-points): 63 s on 4 vCPUs (Intel Xeon).", "Together these used 11 vCPU-minutes."]}}